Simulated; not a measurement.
{"formula": "AuGeBi", "space_group": "C2", "property": "Mössbauer parameters", "of": {"nucleus": "197Au"}, "method": {"name": "r²SCAN+rVV10", "program": "dft", "known_error": "Those of linear gold(I) were 11 to 38% too small, and those of square-planar gold(III) up to 1.9 mm/s off, most of all where the measured one is near zero."}, "notes": ["Spin–orbit coupling is left out, which can move the gradients at and beside Au and Bi. In our tests it moved some heavy elements' by next to nothing, and Bi's in Bi₂Se₃ by over half.", "The line was fitted to shifts from −1.47 to +2.45 mm/s, so one outside that range may be further off."], "structure": {"cell": {"a": 7.473, "b": 6.778, "c": 6.787, "beta": 116.32}, "sites": [["Au", "4c", 0.244, 0, 0.2762], ["Ge", "4c", 0.1843, 0.8408, 0.5725], ["Bi", "4c", 0.2246, 0.6224, 0.1031]], "relaxed_in": "r²SCAN+rVV10", "starting_structure": "a guess, made by putting other elements into another crystal's structure, and relaxing or resizing it with learned potentials"}, "values": {"sites": {"Au": {"isomer_shift_mm_per_s": null, "quadrupole_splitting_mm_per_s": 3.1, "Vzz_1e21_V_per_m2": 29.1, "asymmetry": 0.17, "Vzz_axis": "at 83° to its shortest bond (to Ge)"}}}, "ground_state": {"method": "r²SCAN+rVV10", "program": "dft", "energy_above_hull_meV_per_atom": 87, "magnetic_order": "none"}, "notes_on_the_results": {"notes": ["The parameters are for atoms at rest. Velocities are for the γ ray of 77.3 keV. The splitting has the sign of eQVzz, for the ground level's tabulated quadrupole moment Q of +547 mb (Stone, IAEA, INDC(NDS)-0833, 2021).", "At Au the isomer shift comes out as +3.82 mm/s.", "By Löwdin's projections in the DFT code, Au's d orbitals hold 9.60 electrons, and dxy + dx²−y² − (dxz + dyz)/2 − dz² is −0.23, with z along the axis of Vzz. These counts move charge from anions to cations, so they compare only between sites with like neighbours, and to about 0.03 electron. A positive imbalance makes Vzz more positive, but uneven p orbitals, which aren't counted, often outweigh it.", "The isomer shift is against a source in Pt, from the density at the nucleus by a straight line that is fitted to the measured shifts of 12 sites. It misses those by nearly a fifth of their range, so the shift isn't given as a value."]}, "run_times": {"this_property": ["r²SCAN+rVV10 single point with electric field gradients (6 atoms, 2,592 k-points): 39 s on 16 vCPUs (Intel Xeon).", "r²SCAN+rVV10 single point with electric field gradients on a coarser k-mesh as a check (6 atoms, 1,350 k-points): 2.7 min on 4 vCPUs (Intel Xeon).", "r²SCAN+rVV10 single point (6 atoms, 576 k-points): 25 s on 16 vCPUs (Intel Xeon).", "Together these used 28 vCPU-minutes."]}}